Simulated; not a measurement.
{"formula": "KCeSiS4", "space_group": "P2_1/m", "property": "a calculation that gave no result", "of": {"calculation": "harmonic phonons", "settings": {"functional": "r2SCAN", "listed": true}}, "method": {"name": "harmonic phonons, for the crystal as relaxed in r²SCAN+rVV10", "program": "dft"}, "notes": ["The remaining notes are on the crystal's structure and ground state.", "r²SCAN leaves the 4f electron of trivalent Ce at the Fermi level, which can make an insulator a metal. A partly filled 4f shell has several states in r²SCAN, and a calculation can end in one that is up to 0.1 eV per atom above the lowest.", "r²SCAN+rVV10 can choose the wrong magnetic order, or give one to a crystal that really has none."], "caution": "The crystal's structure or ground state is in some doubt; see the notes after the results.", "structure": {"cell": {"a": 6.53, "b": 6.539, "c": 8.581, "beta": 107.59}, "sites": [["K", "2e", 0.2251, 0.25, 0.4336], ["Ce", "2e", 0.2651, 0.25, 0.9468], ["Si", "2e", 0.7112, 0.25, 0.8116], ["S", "2e", 0.8952, 0.25, 0.064], ["S", "2e", 0.9071, 0.25, 0.6575], ["S", "4f", 0.501, 0.0029, 0.2288]], "relaxed_in": "r²SCAN+rVV10", "starting_structure": "a measured one from the Crystallography Open Database"}, "ground_state": {"method": "r²SCAN+rVV10", "program": "dft", "energy_above_hull_meV_per_atom": 0, "magnetic_order": "ferromagnetic", "kind_of_order_is_decided_in_this_method": false}, "notes_on_the_results": {"notes": ["It was stopped before it finished.", "The remaining notes are on the crystal's structure and ground state.", "The magnetic order is undecided, since the lowest states are too close to rank with confidence.", "Beside the open 4f shell of trivalent Ce, the gap in r²SCAN+rVV10 usually opens at the 4f levels, and one of this size was typically a third of HSE06's in our tests."]}, "run_times": {"this_calculation": ["r²SCAN+rVV10 single point, 27 runs (14 atoms, 192 k-points, spin-polarised): 2.4 to 35 min each on 16 vCPUs (AMD EPYC), summing to 12 h.", "r²SCAN+rVV10 single point, with its SCF unconverged, 120 runs (spin-polarised): from 13 min (14 atoms, 192 k-points) to 64 min (28 atoms, 96 k-points) on 16 vCPUs (AMD EPYC), summing to 80 h.", "PBEsol+U single point, 4 runs (14 atoms, spin-polarised): from 11 s (18 k-points, light settings) to 47 s (30 k-points) on 4 vCPUs (AMD EPYC), summing to 1.7 min.", "PBEsol+U single point (14 atoms, 120 k-points, spin-polarised): 22 s on 16 vCPUs (AMD EPYC).", "PBEsol+U search for the lowest filling of the orbitals, 2 runs (14 atoms, 12 k-points, spin-polarised, light settings): 8 to 16 s each on 4 vCPUs (AMD EPYC).", "PBEsol+U relaxation (14 atoms, 30 k-points, spin-polarised, 7 steps): 46 s on 16 vCPUs (AMD EPYC).", "PBEsol+U single point with band energies, 2 runs (14 atoms, 120 k-points, spin-polarised): 26 s (bands at 26 k-points) and 31 s (bands at 76 k-points) on 16 vCPUs (AMD EPYC).", "PBEsol+U DFPT permittivity and Born charges with their ground state (14 atoms, 48 k-points, 192-point k-mesh for the field's response in a reduced basis, 480-point k-mesh for the sum of the electric susceptibility, spin-polarised): 4.0 min on 16 vCPUs (AMD EPYC).", "Together these used 1465 vCPU-hours."]}}